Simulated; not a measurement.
{"formula": "Cd2MnSbO6", "space_group": "C2/m", "property": "Bader charges", "method": {"name": "r²SCAN+U (U = 1.7 eV on Mn), with Bader's analysis of the density", "program": "our DFT code", "known_error": "In our tests on over 100 crystals, our DFT code's and VASP's mean charges of an element differed by 0.01 e in the median, and by about 0.3 e at most, in perchlorates, where our DFT code's match a calculation with all the electrons."}, "notes": ["A Bader charge is not an oxidation state: in a salt it's usually smaller, and in an alloy it also counts how the atoms share the space.", "Our own script averages the atoms' charges, and gives any maximum of the density on a bond between two like atoms of a non-metal or metalloid to those atoms.", "The values leave out spin–orbit coupling.", "The remaining notes are on the crystal's structure and ground state.", "In our tests on oxides, the gap in r²SCAN with a U missed measured ones by 0.5 eV on average, and was about as often too wide as too narrow.", "r²SCAN+U can choose the wrong magnetic order, or give one to a crystal that really has none."], "values": {"mean_charges_e": {"Cd": 1.34, "Mn": 1.88, "Sb": 3.05, "O": -1.27}, "mean_basin_volumes_Å3": {"Cd": 14.1, "Mn": 8.1, "Sb": 8.8, "O": 12.0}}, "structure": {"cell": {"a": 9.587, "b": 5.433, "c": 5.298, "beta": 121.87}, "sites": [["Cd", "4i", 0.2525, 0, 0.7781], ["Mn", "2a", 0, 0, 0], ["Sb", "2d", 0, 0.5, 0.5], ["O", "4i", 0.2703, 0, 0.3899], ["O", "8j", 0.0658, 0.2456, 0.8188]], "relaxed_in": "r²SCAN+U (U = 1.7 eV on Mn)", "starting_structure": "a calculated one from the Alexandria database"}, "ground_state": {"method": "r²SCAN+U", "program": "our DFT code", "energy_above_hull_meV_per_atom": 34, "magnetic_order": "antiferromagnetic"}, "run_times": {"this_property": ["Our DFT code, r²SCAN+U single point with Bader charges (20 atoms, 192 k-points, spin-polarised): 1.8 min on 16 vCPUs (Intel Xeon)."]}}